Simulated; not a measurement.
{"formula": "NbF5", "space_group": "C2/m", "property": "relaxed structure and formation energy", "method": {"name": "r²SCAN+rVV10", "program": "dft", "known_error": "On crystals of molecules or chains in our tests, it missed measured formation enthalpies by 0.07 eV per atom and volumes by 3% on average; but in 131 F-rich crystals, r²SCAN+rVV10, mostly without a U, made every volume smaller than the measured one, by 6% on average. Its competing phases and elements may have used any of our builds. Put on one zero, their energies agreed within 0.13 meV per atom in nine of ten, but about one magnetic run in fifty ended in another state."}, "notes": ["A learned potential took the relaxation's first steps, and DFT finished it. No distortion of lower symmetry was looked for, except any that an order of spins or orbitals brings, so the crystal may be unstable against one.", "The hull is built from a list of measured and predicted phases of these elements, in the same method. Most of those were relaxed by a learned potential and then loosely by DFT, which in a few left the potential's cell as it was.", "In our tests the cohesive energies of 22 transition metals missed by 0.4 eV per atom on average, and a compound carries its elements' errors in proportion.", "The cohesive energy is relative to free atoms, and not to free molecules.", "A label such as Nb1 counts that element's sites, in the structure's order.", "The formation energy is relative to bcc Nb and F₂ molecules.", "Another structure of this formula may hold other molecules, as an isomer does, and then isn't a form of the same compound.", "In a crystal of molecules, the gap in r²SCAN+rVV10 was typically 35 to 45% narrower than by G₀W₀ in our tests."], "values": {"formation_energy_eV_per_atom": -3.36, "energy_above_hull_meV_per_atom": 0, "cohesive_energy_eV_per_atom": 5.23, "band_gap_eV": 5.52, "gap_is_direct": false, "least_direct_gap_eV": 5.54, "density_g_per_cm3": 3.91, "volume_Å3_per_atom": 13.29, "magnetic_order": "none", "dimensions_of_bonding": 0, "is_polar": false, "nearest_neighbours_Å": {"Nb–F": 1.83}, "neighbours": {"Nb1 and Nb2": "6 F at 1.83 to 2.08 Å [NbF₆ octahedron, uneven bonds, angles 82 to 99°]", "F1, F2, F3, F4 and F6": "1 Nb at 1.83 to 1.87 Å", "F5": "2 Nb at 2.07 and 2.08 Å (173° apart)"}, "lowest_mixture_of_other_formulas": [{"formula": "NbF4", "space_group": "I4/mmm", "share_of_atoms": 0.833, "formation_energy_eV_per_atom": -3.25, "structure_is_from": "the Materials Project"}, {"formula": "F2", "space_group": "Cmce", "share_of_atoms": 0.167, "formation_energy_eV_per_atom": -0.092, "structure_is_from": "the Materials Project"}], "energy_above_that_mixture_meV_per_atom": -636}, "measured": ["Measured: density 3.54 g/cm³ (monoclinic, single crystal).", "Measured: density 3.54 g/cm³ (monoclinic, calculated from X-ray cell).", "Measured: formation enthalpy -1813.8 kJ/mol (298 K).", "Measured: formation enthalpy -1814 kJ/mol (at 298 K, by fluorine combustion calorimetry).", "Measured: volume 14.72 Å³/atom (diffraction)."], "structure": {"cell": {"a": 9.361, "b": 14.164, "c": 4.869, "beta": 98.75}, "sites": [["Nb", "4g", 0, 0.2061, 0], ["Nb", "4i", 0.2633, 0, 0.7387], ["F", "4i", 0.1273, 0, 0.4196], ["F", "4i", 0.3497, 0, 0.1117], ["F", "8j", 0.1138, 0.1873, 0.3436], ["F", "8j", 0.1218, 0.2911, 0.8718], ["F", "8j", 0.1237, 0.0966, 0.8788], ["F", "8j", 0.1277, 0.4017, 0.3585]], "relaxed_in": "r²SCAN+rVV10", "before_relaxation": {"source": "a calculated one from the Materials Project", "space_group": "C2/m", "cell": {"a": 9.51, "b": 14.378, "c": 4.941, "beta": 98.57}, "sites": [["Nb", "4g", 0, 0.2051, 0], ["Nb", "4i", 0.2626, 0, 0.7419], ["F", "4i", 0.1276, 0, 0.4227], ["F", "4i", 0.3468, 0, 0.1153], ["F", "8j", 0.1129, 0.1861, 0.3434], ["F", "8j", 0.122, 0.2904, 0.873], ["F", "8j", 0.1235, 0.0963, 0.8799], ["F", "8j", 0.1273, 0.4021, 0.3538]]}}, "notes_on_the_results": {"notes": ["Through its 6 F, each Nb shares corners with 2 Nb (Nb–F–Nb 173°).", "The strongest bonds, judged by their lengths, form separate Nb₄F₂₀ groups, and the shortest contact between those is F–F at 2.62 Å.", "Another structure of this formula, one built by analogy with a form of VF₅, in space group P2_12_12_1, lies 11 meV per atom above the crystal.", "No moments survive from a start with parallel spins.", "The band gap is indirect, from the zone-boundary point k = (0, 1, 0.5) to the zone-boundary point k = (0, 1, 0). The least direct gap lies at a point near k = (0.14, 1, 0.21). Here k is in the reciprocal axes of the conventional cell."]}, "run_times": {"relaxation_and_ground_state": ["r²SCAN+rVV10 single point (24 atoms, 36 k-points, spin-polarised): 10 s on 16 vCPUs (AMD EPYC).", "r²SCAN+rVV10 relaxation, 2 runs (24 atoms): 8 s (36 k-points, 8 steps) and 13 s (128 k-points, 2 steps) on 16 vCPUs.", "r²SCAN+rVV10 single point with band energies, 3 runs (24 atoms, 36 k-points): from 5 s (bands at 68 k-points) to 13 s (bands at 90 k-points) on 16 vCPUs, summing to 26 s.", "Together these used 15 vCPU-minutes."]}}